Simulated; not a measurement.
{"formula": "ZrSnF6", "space_group": "Fm-3m", "property": "relaxed structure and formation energy", "method": {"name": "r²SCAN", "program": "dft", "known_error": "On oxides and halides in our tests, it missed measured formation enthalpies by 0.07 eV per atom and volumes by 1% on average. Its competing phases and elements may have used any of our builds. Put on one zero, their energies agreed within 0.13 meV per atom in nine of ten, but about one magnetic run in fifty ended in another state."}, "notes": ["The values with spin–orbit coupling rest on a further run, with no atom moved. All the others leave it out.", "The hull is built from a list of measured and predicted phases of these elements, in the same method. Most of those were relaxed by a learned potential and then loosely by DFT, which in a few left the potential's cell as it was.", "In our tests the cohesive energies of 22 transition metals missed by 0.4 eV per atom on average, and a compound carries its elements' errors in proportion.", "The formation energy is relative to ω-Zr (lower in r²SCAN than its usual form), grey Sn and F₂ molecules.", "The gap of a halide in r²SCAN is typically 25 to 35% too narrow, by our tests."], "caution": "Some of these results are doubtful; see the notes after them.", "structure": {"cell": {"a": 8.829}, "sites": [["Zr", "4a", 0, 0, 0], ["Sn", "4b", 0.5, 0.5, 0.5], ["F", "24e", 0.2285, 0, 0]], "relaxed_in": "r²SCAN", "before_relaxation": {"source": "a calculated one from the Open Quantum Materials Database", "space_group": "Fm-3m", "cell": {"a": 8.666}, "sites": [["Zr", "4a", 0, 0, 0], ["Sn", "4b", 0.5, 0.5, 0.5], ["F", "24e", 0.2327, 0, 0]]}}, "values": {"formation_energy_eV_per_atom": -3.352, "energy_above_hull_meV_per_atom": 82, "cohesive_energy_eV_per_atom": 5.13, "band_gap_eV": 4.64, "gap_is_direct": true, "least_direct_gap_eV": 4.64, "density_g_per_cm3": 3.13, "volume_Å3_per_atom": 21.51, "magnetic_order": "none", "formation_energy_with_spin_orbit_eV_per_atom": -3.347, "band_gap_with_spin_orbit_eV": 4.58, "least_direct_gap_with_spin_orbit_eV": 4.58, "dimensions_of_bonding": 3, "is_polar": false, "nearest_neighbours_Å": {"Zr–F": 2.02, "Sn–F": 2.4}, "neighbours": {"Zr": "6 F at 2.02 Å [ZrF₆ octahedron]", "Sn": "6 F at 2.40 Å [SnF₆ octahedron]", "F": "1 Zr at 2.02 Å and 1 Sn at 2.40 Å (Zr–F–Sn 180°)"}, "lowest_mixture_of_other_formulas": [{"formula": "ZrF4", "space_group": "P2_1/c", "share_of_atoms": 0.625, "formation_energy_eV_per_atom": -4.045, "structure_is_from": "the Materials Project"}, {"formula": "SnF2", "space_group": "Pbcn", "share_of_atoms": 0.375, "formation_energy_eV_per_atom": -2.406, "structure_is_from": "our own calculations"}], "energy_above_that_mixture_meV_per_atom": 78}, "measured": ["Measured on SnZrF6 (phase not stated): density 4.21 g/cm³ (298 K).", "Measured on ZrSnF6 (P2/c): volume 13.83 Å³/atom (295 K, diffraction)."], "notes_on_the_results": {"notes": ["A learned potential took the relaxation's first steps, and DFT finished it. Its relaxation looked for no distortion of lower symmetry, except any that an order of spins or orbitals brings. A separate calculation of its harmonic phonons, in the same method, gave an imaginary mode. That may mean that the crystal would distort at 0 K. These values are for the structure as given.", "Through its 6 F, Zr shares corners with 6 Sn. Through its 6 F, Sn shares corners with 6 Zr.", "The crystal lies 82 meV per atom above another structure of this formula, a measured one (COD 1567866) in space group P2/c. That structure has a formation energy of −3.434 eV per atom and 14.0 Å³ per atom, and is listed with 16 atoms in its primitive cell. On its own mesh of k-points, that structure's gap is 4.3 eV in r²SCAN.", "The SnF₂ in the mixture lies 4 meV per atom below a measured form, which is in space group C2/c (COD 1523455).", "The relaxed crystal is itself among the listed phases, one from OQMD.", "No moments survive from a start with parallel spins.", "The band gap is direct, at L."]}, "run_times": {"relaxation_and_ground_state": ["The learned potential PET-MAD, first guess at the structure, which DFT may not use (8 atoms): 14 s on 4 vCPUs (AMD EPYC).", "r²SCAN single point, 3 runs (8 atoms): from 6 s (6×6×6 k-mesh) to 9 s (4×4×4 k-mesh, spin-polarised) on 4 vCPUs (AMD EPYC), summing to 22 s.", "r²SCAN relaxation (8 atoms, 4×4×4 k-mesh, 5 steps): 11 s on 4 vCPUs (AMD EPYC).", "r²SCAN single point with band energies, 2 runs (8 atoms, 4×4×4 k-mesh): 6 s (bands at 12 k-points) and 11 s (bands at 32 k-points) on 4 vCPUs (AMD EPYC).", "r²SCAN+SOC single point with band energies (8 atoms, 4×4×4 k-mesh, bands at 7 k-points): 12 s on 4 vCPUs (AMD EPYC).", "Together these used 5.1 vCPU-minutes."]}}